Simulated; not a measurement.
{"formula": "CsCuZnS2", "space_group": "Cmme", "property": "refractive index and optical absorption", "method": {"name": "r²SCAN+rVV10 by independent particles, moved to HSE06's gap, without excitons, local fields, phonons or spin–orbit coupling", "program": "dft", "known_error": "In our tests on 54 crystals with direct gaps over 1.2 eV, it missed the refractive index measured below the gap by 3% on average, while Abbe numbers were about a quarter too high, and absorption near the edge was often only half the measured."}, "notes": ["The onsets share the error of HSE06's gap. In our tests on 80 compounds of Cu or Ag, HSE06 missed the measured gap by 0.35 eV on average, and was usually too narrow.", "Coordinates of k are in the reciprocal axes of the conventional cell.", "The remaining notes are on the crystal's structure and ground state.", "r²SCAN+rVV10 puts Cu's and Ag's filled d levels too high, so such a compound's gap is typically 0.6 to 1.1 eV too narrow, and can close."], "structure": {"cell": {"a": 5.965, "b": 13.583, "c": 5.93}, "sites": [["Cs", "4g", 0, 0.25, 0.2352], ["Cu", "4c", 0, 0, 0], ["Zn", "4b", 0.25, 0, 0.5], ["S", "8m", 0, 0.0977, 0.7155]], "relaxed_in": "r²SCAN+rVV10", "starting_structure": "a calculated one from the Alexandria database"}, "values": {"refractive_index_at_long_wavelengths": 2.17, "electronic_permittivity": 4.69, "refractive_index_at_589_nm": 2.25, "refractive_index_at_589_nm_by_polarisation": {"along a": 2.3, "along b": 2.17, "along c": 2.28}, "birefringence_at_long_wavelengths": 0.102, "birefringence_at_589_nm": 0.139, "abbe_number": 18, "onset_of_direct_absorption_at_1_per_μm_eV": 3.48, "onset_above_band_gap_eV": 0.29, "onset_of_direct_absorption_at_10_per_μm_eV": 4.2, "direct_absorption_at_589_nm_per_μm": 0, "efficiency_of_an_ideal_solar_cell_0.5_μm_thick_by_direct_absorption_percent": 1.6}, "ground_state": {"method": "r²SCAN+rVV10", "program": "dft", "energy_above_hull_meV_per_atom": 6, "magnetic_order": "none"}, "notes_on_the_results": {"notes": ["Every transition is moved up by 0.99 eV, which makes the least direct gap 3.26 eV, as in HSE06. The band gap in HSE06 is 3.19 eV, and without phonons nothing is absorbed between the two.", "The transition across r²SCAN+rVV10's least direct gap, at the zone-boundary point k = (0, 1, 0), is weak: its Kane energy 2|p|²/m is 0.43 eV, as a mean over polarisations (0.00 along a, 0.00 along b and 1.3 along c). The first transition at that point whose mean Kane energy is 1 eV or more lies 0.23 eV higher.", "Some polarisation reaches 1 per μm at 3.34 eV, and at 3.86 eV all of them do, a spread of 0.52 eV. By axis, it is first reached at 3.47 eV along a, 3.86 eV along b and 3.34 eV along c.", "Up to 10 eV, the mean ε₂, smoothed by 0.1 eV, has peaks of 5.8 at 5.5 eV and 7.6 at 7.3 eV.", "Sunlight (AM1.5G) offers 1.1 mA/cm² above the band gap of 3.19 eV, of which a film 500 nm thick on a mirror, with no reflection at its front, absorbs 0.6 by direct transitions. With only the radiative loss of a perfect absorber with that gap, a film's efficiency would be 1.6%."]}, "run_times": {"this_property": ["HSE06 single point with band energies (10 atoms, 36 k-points, bands at 2 k-points): 12 s on 16 vCPUs (Intel Xeon).", "r²SCAN+rVV10 single point with independent-particle optics (10 atoms, 64 k-points, 32-point k-mesh for the optics, 97 bands, k·p interpolation between the k-points): 65 s on 4 vCPUs (Intel Xeon).", "r²SCAN+rVV10 single point with independent-particle optics (10 atoms, 64 k-points, 1 k-point for the optics, 18 empty bands): 37 s on 4 vCPUs (Intel Xeon).", "Together these used 10 vCPU-minutes."]}}